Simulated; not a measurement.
{"formula": "YbAs", "space_group": "Fm-3m", "property": "the elastic constants, and the bulk, shear and Young's moduli", "method": {"name": "small strains, starting from the crystal as relaxed in rVV10", "program": "VASP 6.6.1", "run_in": "rVV10", "as_run": ["VASP strained the relaxed crystal, in rVV10."], "in_general": "The cell is strained slightly along each independent direction, its atoms are relaxed, and the elastic constants are read from the stresses, in the ground state's own method and magnetic order. The moduli are Hill's means for a dense polycrystal at 0 K. They say how a perfect crystal gives at first, and nothing of when it yields or breaks. Our DFT code, VASP or ABINIT gives the forces and stresses, and our own scripts fit the constants to them. Outside our DFT code they also relax the atoms, and they correct VASP's stress for its cutoff."}, "notes": ["VASP strained the relaxed crystal, in rVV10."], "caution": "Some of these results are doubtful; see the notes after them.", "structure": {"cell": {"a": 5.83}, "sites": [["Yb", "4a", 0, 0, 0], ["As", "4b", 0.5, 0.5, 0.5]], "relaxed_in": "rVV10", "starting_structure": "a measured one from the Crystallography Open Database"}, "values": {"bulk_modulus_in_GPa": 60, "shear_modulus_in_GPa": 30, "Young's_modulus_in_GPa": 78}, "notes_on_the_results": {"notes": ["Elastic constants in GPa (atoms relaxed under strains of about 2%): C₁₁ = 146, C₁₂ = 16.5, C₄₄ = 17.5.", "A polycrystal, by Hill's mean: bulk modulus 59.6 GPa, shear modulus 30.5 GPa, Young's modulus 78.1 GPa, Poisson's ratio 0.28. The crystal is so anisotropic that the mean is only a rough guide, since Reuss's and Voigt's bounds put the shear modulus between 24.7 and 36.3 GPa."]}, "run_times": {"this_calculation": ["The learned potential PET-OMat, finite-difference Hessian to precondition DFT's relaxation, 2 runs (2 atoms): 1 s each on 4 vCPUs (Intel Xeon).", "VASP, rVV10 relaxation in a fixed cell for the elastic constants, 2 runs (2 atoms, 20×20×20 k-mesh, 1 step): 3.6 to 4.2 min each on 16 vCPUs (Intel Xeon).", "Together these used 2.1 vCPU-hours."]}}